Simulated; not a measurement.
{"formula": "Ag4CdSi2S7", "space_group": "Cc", "property": "point defect", "of": {"defect": "P on Si's site", "site": ["Si", "4a", 0.1362, 0.1856, 0.7157]}, "method": {"name": "r²SCAN supercell at one k-point, searched from several starting structures in PBEsol, corrected for its size, and set against HSE06's band edges", "program": "VASP 6.6.1, with our DFT code for the band edges and the permittivity, and pydefect 0.10.1 for the correction"}, "notes": ["Charges from +1 to −1 were calculated, in a supercell of 84 atoms whose images lie 10.6 Å apart. There, at one mean-value k-point, away from Γ, VASP relaxed twelve defect structures with PBEsol, and then, with r²SCAN, the best at each charge that the defect held. A relaxation stops, often at its first step in the second functional, once it is predicted to gain under 4 meV more in the first or 8 meV in the second, and that gain is counted. One that runs out of steps may have up to 50 meV left. The size correction (after Kumagai and Oba) uses a static permittivity of 9.4 to 9.5 by axis. Of two sites it is on the one that is lowest at a charge of +1, by 0.20 eV in PBEsol. Its other charges were started only there, and on another site its levels may differ.", "The remaining notes are on the crystal's structure and ground state.", "r²SCAN puts Cu's and Ag's filled d levels too high, so such a compound's gap is typically 0.6 to 1.1 eV too narrow, and can close."], "caution": "Some of these results are doubtful; see the notes after them.", "structure": {"cell": {"a": 17.219, "b": 6.712, "c": 10.566, "beta": 93.35}, "sites": [["Ag", "4a", 0, 0.1034, 0], ["Ag", "4a", 0.0675, 0.2875, 0.3618], ["Ag", "4a", 0.219, 0.3033, 0.077], ["Ag", "4a", 0.2705, 0.1688, 0.46], ["Cd", "4a", 0.426, 0.1659, 0.1719], ["Si", "4a", 0.1362, 0.1856, 0.7157], ["Si", "4a", 0.3457, 0.3276, 0.7883], ["S", "4a", 0.0475, 0.3237, 0.8185], ["S", "4a", 0.1088, 0.1121, 0.1717], ["S", "4a", 0.1591, 0.3472, 0.5535], ["S", "4a", 0.2416, 0.1769, 0.8528], ["S", "4a", 0.3173, 0.3661, 0.2633], ["S", "4a", 0.3861, 0.1952, 0.6218], ["S", "4a", 0.4312, 0.2795, 0.9381]], "relaxed_in": "r²SCAN", "starting_structure": "a guess, made by putting other elements into another crystal's structure, and relaxing or resizing it with learned potentials"}, "values": {"host_band_gap_eV": 2.38, "stable_charges": [1, 0, -1], "transition_levels": [{"charges": "+1/0", "above_valence_band_eV": 1.41, "below_conduction_band_eV": 0.97}, {"charges": "0/-1", "above_valence_band_eV": 1.42, "below_conduction_band_eV": 0.96}], "formation_energy_with_fermi_level_at_valence_band_top_eV": {"+1": -0.45, "0": 0.96, "-1": 2.38}, "formation_energy_with_fermi_level_in_mid_gap_eV": 0.74, "growth_for_these_energies": {"favours_the_defect": "most", "chemical_potentials_from_elements_at_0_K_eV": {"P": -0.07, "Si": -1.29}, "in_equilibrium_with": ["solid SiS₂ from the Materials Project", "solid Ag₁₀Si₃S₁₁ from the Materials Project", "solid Ag₃P₁₁ from the Materials Project", "solid Ag₃PS₄ from the Materials Project"]}, "unpaired_electrons": {"+1": 0, "0": 1, "-1": 0}, "capture_of_a_carrier": {"charge_before": 0, "captures": "hole", "zero_phonon_line_eV": 1.41, "relaxation_energy_eV": 0.74, "mean_phonon_energy_meV": 19, "huang_rhys_factor": 39.4, "classical_barrier_to_nonradiative_capture_eV": 0.15, "emission_peak_if_radiative_eV": 0.66, "emission_width_at_300_K_eV": 0.47}}, "ground_state": {"method": "r²SCAN", "program": "our DFT code", "energy_above_hull_meV_per_atom": 5, "magnetic_order": "none"}, "notes_on_the_results": {"notes": ["Aligned by the mean electrostatic potential, HSE06's valence-band top lies 0.50 eV below r²SCAN's, and its conduction-band bottom 0.19 eV above r²SCAN's, whose gap is 1.69 eV with the supercell's settings. Unless it is said below, a deep level stays put while those edges move, so its depth changes by that edge's shift.", "At a charge of +1, it has 4 S at 2.02 to 2.23 Å, where Si had 4 S at 2.09 to 2.26 Å. At a charge of 0, with one unpaired electron and 55% of the atoms' spin on one P and one S, it has 3 S at 2.05 to 2.10 Å, where Si had 4 S at 2.09 to 2.26 Å (of which 1 S is now 2.79 Å away). At a charge of −1, it has 3 S at 2.10 to 2.17 Å, where Si had 4 S at 2.09 to 2.26 Å (of which 1 S is now 3.17 Å away), and one S atom has moved 0.9 Å away from the defect's site.", "These energies put the crystal 5 meV per atom above its competing phases of other formulas, which is within the functional's error, so it is taken as level with them, which narrows the chemical potentials' range or fixes them.", "At a charge of 0 the defect can capture a hole from the valence-band top, which frees 1.41 eV. The atoms then move, by 11.4 amu^½ Å in mass-weighted distance, and give 0.74 eV to phonons, so the emission peaks at 0.66 eV. Of that relaxation, 0.07 eV is the correction for the cell's size, mostly for the ions' polarisation beyond it. The motion and its forces are only those within the cell. By the forces that set off that motion, the phonons' mean energy is 19 meV, and so the Huang–Rhys factor is 39. That makes the band 0.28 eV wide at half its height in the cold, and 0.47 eV at 300 K. The two states' parabolas cross 0.15 eV up, which is the classical barrier to capture without light. Any error in HSE06's gap passes into these energies. Stiff modes rule the phonons' mean energy, so the Huang–Rhys factor is a lower bound. In our tests in GaN, this method's emission peaks were 0.15 to 0.9 eV too low.", "With the Fermi level less than 0.45 eV above the valence-band top its energy is below zero, so it would form until it had pushed the Fermi level back.", "The charge 0 is stable by only 0.01 eV, which is within this method's error, so it may not be stable at all. Only the nearest neighbours are listed, so longer bonds may be left out."], "on_the_method": {"known_error": "Twenty donors' levels were 0.15 eV from measured ones on average, but the seven deeper than 0.1 eV were 0.4 off and the worst 1.4; formation energies were 0.5 eV off for Schottky and Frenkel pairs, nearly all in halides, and a like calculation of neutral oxygen vacancies was 0.8 eV off."}}, "run_times": {"this_property": ["Our DFT code, r²SCAN single point (28 atoms, 24 k-points): 44 s on 4 vCPUs (AMD EPYC).", "Our DFT code, HSE06 single point with band energies (28 atoms, 30 k-points, bands at 2 k-points): 7.4 min on 32 vCPUs (AMD EPYC).", "Our DFT code, r²SCAN single point with band energies (28 atoms, 36 k-points, bands at 4 k-points): 16 s on 16 vCPUs (AMD EPYC).", "Our DFT code, r²SCAN DFPT Γ-point phonons, permittivity and Born charges with their ground state (28 atoms, 24 k-points, further k-points of its own for the field's response): 5.5 min on 16 vCPUs (AMD EPYC).", "pydefect, finite-size charge corrections, 13 runs: 2 s each on 4 vCPUs (Intel Xeon), summing to 26 s.", "Its runs, timed or not, include those on the perfect crystal, and any on an element, but not those behind its hull of competing phases."]}}